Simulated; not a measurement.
{"formula": "RbCrP2O5S2", "space_group": "C2", "property": "magnetic ground state among collinear orders", "method": {"name": "r²SCAN", "program": "dft", "known_error": "On insulators without a U in our tests, it told rightly whether a magnet has a net moment or is an antiferromagnet in 124 of 135, missed measured ordered moments by 0.4 μB on average, and gave an order to 9 of 22 that really have none. Its competing phases and elements may have used any of our builds. Put on one zero, their energies agreed within 0.13 meV per atom in nine of ten, but about one magnetic run in fifty ended in another state."}, "notes": ["The moments are spins alone, and a site's is that within a sphere whose radius is about 0.4 of its atom's shortest bond."], "caution": "Some of these results are doubtful; see the notes after them.", "structure": {"cell": {"a": 7.35, "b": 8.738, "c": 6.606, "beta": 97.34}, "sites": [["Rb", "2a", 0, 0, 0], ["Cr", "2b", 0, 0.6317, 0.5], ["P", "4c", 0.1988, 0.3065, 0.5666], ["O", "2b", 0, 0.2294, 0.5], ["O", "4c", 0.1654, 0.4696, 0.6317], ["O", "4c", 0.1873, 0.7885, 0.6093], ["S", "4c", 0.1709, 0.6741, 0.2115]], "relaxed_in": "r²SCAN", "starting_structure": "a calculated one from the Open Quantum Materials Database"}, "values": {"magnetic_order": "ferromagnetic", "kind_of_order_is_decided_in_this_method": false, "net_moment_μB_per_formula_unit": 3.0, "magnetisation_T": 0.17, "site_moments_μB": {"Cr": 2.46}, "list_of_orders": [{"order": "spins opposed in none of the Cr–Cr pairs at 5.71 Å and all at 6.61 Å", "energy_meV_per_magnetic_atom": -0.1}, {"order": "parallel spins", "energy_meV_per_magnetic_atom": 0}, {"order": "spins opposed in half of the Cr–Cr pairs at 5.71 Å and all at 6.61 Å", "energy_meV_per_magnetic_atom": 0.7}, {"order": "spins opposed in half of the Cr–Cr pairs at 5.71 Å and none at 6.61 Å", "energy_meV_per_magnetic_atom": 0.7}, {"order": "spins opposed in all of the Cr–Cr pairs at 5.71 Å and all at 6.61 Å", "energy_meV_per_magnetic_atom": 1.6}]}, "ground_state": {"method": "r²SCAN", "program": "dft", "energy_above_hull_meV_per_atom": 46}, "notes_on_the_results": {"notes": ["By their coarse meshes of k-points, the list's energies can be several meV off.", "The magnetic order is undecided, since the lowest states are too close to rank with confidence. One of them has opposed spins and no net moment, and the values are for another.", "No state is clearly lower than this one, of those found from 12 collinear starts. The list's distances and energies, per Cr, are from rougher runs with fewer k-points, on the structure relaxed from parallel spins. With the full k-points, and relaxed only where that promised a gain, the best other state lies 0.1 meV per Cr lower. That is so slight that parallel spins are shown by convention. The gap depends on the order: in r²SCAN and on the same k-points, another state, with opposed spins and no net moment, has a gap that is 0.06 eV wider. In the rougher runs, an opposed order at +1.6 meV per Cr has a gap in r²SCAN that is 0.18 eV wider than parallel spins'. The list leaves out further states, from +1.1 up.", "Without a U, the gap in r²SCAN of a compound with moments on an open d shell can be several times too narrow."]}}